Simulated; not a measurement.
{"formula": "CaBi2", "space_group": "Cmcm", "property": "relaxed structure and ground state", "method": {"name": "MS2", "program": "VASP 6.6.1", "in_general": "The crystal is relaxed with density functional theory in VASP, a plane-wave PAW code, using MS2, a meta-GGA functional, with spin. DFT starts from a learned potential's guess (PET-MAD or PET-OMat) where that lies near the starting structure, and from the starting structure too where the guess goes far. A few collinear magnetic orders are tried wherever a moment survives, and the relaxation keeps the starting symmetry unless such an order lowers it. All this is at 0 K, for perfectly ordered crystals, without zero-point energy, spin–orbit coupling, a Hubbard U or long-range dispersion forces. VASP gives the energies, forces and stresses, and our own optimiser moves the atoms and the cell, with the stress corrected for the finite cutoff. In our tests, runs on one structure settled in states up to 0.17 eV per atom apart, and volumes were up to 8% too small."}, "values": {"volume_Å3_per_atom": 30.16, "density_g_per_cm3": 8.4, "formation_energy_eV_per_atom": -0.585, "band_gap_eV": 0.0, "magnetic_order": "none"}, "structure": {"cell": {"a": 4.757, "b": 16.885, "c": 4.506}, "sites": [["Ca", "4c", 0, 0.0985, 0.25], ["Bi", "4c", 0, 0.434, 0.25], ["Bi", "4c", 0, 0.7416, 0.25]], "relaxed_in": "MS2", "starting_structure": "a measured one from the Crystallography Open Database", "before_relaxation": {"space_group": "Cmcm", "cell": {"a": 4.697, "b": 17.069, "c": 4.613}, "sites": [["Ca", "4c", 0, 0.0974, 0.25], ["Bi", "4c", 0, 0.4342, 0.25], ["Bi", "4c", 0, 0.7449, 0.25]]}}, "measured": ["Measured at an unlisted temperature: a = 4.697 Å, b = 17.069 Å and c = 4.613 Å (Winiarski et al., Physical Chemistry Chemical Physics, 2016; COD 7226121). The relaxed volume is 2.1% smaller. In the measured cell, the relaxed fractional coordinates put every atom within 0.06 Å of its measured place."], "notes_on_the_results": {"notes": ["Relaxed CaBi₂: space group Cmcm, 6 atoms in the primitive cell, 30.16 Å³ per atom, 8.40 g/cm³", "Neighbours: Ca has 10 Bi at 3.32 to 3.66 Å and 2 Ca at 4.02 Å. Bi1 has 2 Bi at 3.17 Å and 6 Ca (4 at 3.32 and 2 at 3.66 Å). Bi2 has 4 Bi at 3.29 Å and 4 Ca (2 at 3.39 and 2 at 3.52 Å).", "Formation energy: −0.585 eV per atom, from fcc Ca (space group Fm-3m) and rhombohedral Bi (space group R-3m).", "Magnetism: no moments survive from a start with parallel spins.", "Band gap (MS2): none, so it is a metal. The density of states at the Fermi level, averaged over about 0.1 eV, is 0.33 per eV per atom."]}, "run_times": {"this_calculation": ["VASP, MS2 single point, 2 runs (6 atoms): 85 s (32 k-points, spin-polarised, light settings) and 5.1 min (280 k-points) on 4 vCPUs.", "The learned potential PET-OMat, finite-difference Hessian to precondition DFT's relaxation (6 atoms): 12 s on 4 vCPUs (AMD EPYC).", "VASP, MS2 relaxation (6 atoms, 120 k-points, 6 steps): 6.7 min on 16 vCPUs (AMD EPYC).", "VASP, MS2 single point with band energies (6 atoms, 280 k-points, bands at 116 k-points): 6.3 min on 16 vCPUs (AMD EPYC).", "Together these used 3.9 vCPU-hours."]}}